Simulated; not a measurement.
{"formula": "Cu2HgSiSe4", "space_group": "Pmn2_1", "property": "infrared spectrum", "method": {"name": "r²SCAN, from the harmonic vibrations at Γ and the Born charges", "program": "dft", "known_error": "In our tests of r²SCAN on 200 measured infrared and Raman lines of 41 crystals, half of the frequencies were within 1.6% and nine in ten within 7%, soft ones worst, but no intensity was compared with a measurement."}, "notes": ["By symmetry, the optical modes are 10A2, seen in Raman spectra alone; and 13A1 + 9B1 + 13B2, seen in both Raman and infrared spectra.", "The lines are at their harmonic, transverse frequencies. Stability away from Γ wasn't calculated. Only some are described one by one, mostly the strongest. Intensities are areas, averaged over directions and for a mole of the formula as it's written. A relative one has the largest as 100, and is null where symmetry forbids the line. Brackets give the direction of the field that is absorbed. Only the main shares of the kinetic energy are given. A line with no motion named may still stretch bonds.", "The remaining notes are on the crystal's structure and ground state.", "The ground state's two gaps alone don't show whether spin–orbit coupling has inverted the bands.", "r²SCAN puts Cu's and Ag's filled d levels too high, so such a compound's gap is typically 0.6 to 1.1 eV too narrow, and can close."], "caution": "Some of these results are doubtful; see the notes after them.", "structure": {"cell": {"a": 8.034, "b": 6.809, "c": 6.589}, "sites": [["Cu", "4b", 0.2519, 0.1736, 0], ["Hg", "2a", 0, 0.6493, 0.0021], ["Si", "2a", 0, 0.3213, 0.4941], ["Se", "2a", 0, 0.2885, 0.8426], ["Se", "2a", 0, 0.6492, 0.4067], ["Se", "4b", 0.2267, 0.1575, 0.3642]], "relaxed_in": "r²SCAN", "starting_structure": "a calculated one from the Materials Project"}, "values": {"infrared_active_lines": 35, "strongest_line_cm-1": 379, "its_intensity_km_per_mol": 418, "total_intensity_km_per_mol": 1519, "highest_polar_longitudinal_frequency_cm-1": 417, "lines": [{"frequency_cm-1": 28, "symmetry": "A2", "relative_intensity": null, "raman_active": true, "kinetic_energy": "Hg 79%, Se 17%"}, {"frequency_cm-1": 118, "symmetry": "B1 (∥ a)", "relative_intensity": 28, "raman_active": true, "kinetic_energy": "Se 47%, Cu 34%, Hg 17%"}, {"frequency_cm-1": 126, "symmetry": "B2 (∥ b)", "relative_intensity": 12, "raman_active": true, "kinetic_energy": "Cu 66%, Se 30%", "motion": "stretches Cu–Se"}, {"frequency_cm-1": 142, "symmetry": "A1 (∥ c)", "relative_intensity": 7, "raman_active": true, "kinetic_energy": "Cu 45%, Se 43%", "motion": "stretches Cu–Se"}, {"frequency_cm-1": 146, "symmetry": "A1 (∥ c)", "relative_intensity": 14, "raman_active": true, "kinetic_energy": "Cu 59%, Se 34%", "motion": "stretches Cu–Se"}, {"frequency_cm-1": 185, "symmetry": "A1 (∥ c)", "relative_intensity": 10, "raman_active": true, "kinetic_energy": "Se 76%, Cu 17%", "motion": "stretches Cu–Se"}, {"frequency_cm-1": 378, "symmetry": "A1 (∥ c)", "relative_intensity": 93, "raman_active": true, "kinetic_energy": "Si 83%, Se 17%", "motion": "stretches Si–Se"}, {"frequency_cm-1": 379, "symmetry": "B1 (∥ a)", "relative_intensity": 100, "raman_active": true, "kinetic_energy": "Si 83%, Se 17%", "motion": "stretches Si–Se"}, {"frequency_cm-1": 393, "symmetry": "B2 (∥ b)", "relative_intensity": 10, "raman_active": true, "kinetic_energy": "Si 85%", "motion": "stretches Si–Se"}, {"frequency_cm-1": 410, "symmetry": "B2 (∥ b)", "relative_intensity": 48, "raman_active": true, "kinetic_energy": "Si 83%, Se 16%", "motion": "stretches Si–Se"}], "all_absorbing_lines_cm-1": [32, 35, 43, 51, 55, 63, 74, 86, 97, 97, 118, 119, 126, 142, 146, 150, 152, 165, 166, 170, 171, 176, 179, 185, 190, 193, 196, 204, 213, 213, 378, 379, 392, 393, 410], "their_relative_intensities": [3, 0, 0, 2, 1, 0, 2, 0, 1, 2, 28, 6, 12, 7, 14, 1, 0, 1, 2, 0, 1, 0, 5, 10, 1, 3, 1, 2, 2, 0, 93, 100, 2, 10, 48]}, "ground_state": {"method": "r²SCAN", "program": "dft", "energy_above_hull_meV_per_atom": 0, "magnetic_order": "none"}, "notes_on_the_results": {"notes": ["The second strongest line, at 378 cm⁻¹, is 93% as strong as the strongest, so a small error could make them change places.", "The Born charges, as means over directions and each element's atoms, are 0.93 for Cu, 2.77 for Hg, 2.60 for Si and −1.81 for Se.", "Spin–orbit coupling may invert the bands, and these values, which leave it out, could then be far off."]}, "run_times": {"this_property": ["r²SCAN DFPT Γ-point phonons, permittivity and Born charges with their ground state (16 atoms, 120 k-points, 2,352-point k-mesh for the field's response in a reduced basis): 31 min on 32 vCPUs (AMD EPYC).", "r²SCAN DFPT permittivity and Born charges with their ground state (16 atoms, 420 k-points, 3,584-point k-mesh for the field's response in a reduced basis): 50 min on 32 vCPUs (AMD EPYC).", "Together these used 43 vCPU-hours."]}}